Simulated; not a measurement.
{"formula": "BaAg4Sb3", "space_group": "P4/mmm", "property": "Bader charges", "method": {"name": "r²SCAN+rVV10, with Bader's analysis of the density", "program": "our DFT code", "known_error": "In our tests on over 100 crystals, our DFT code's and VASP's mean charges of an element differed by 0.01 e in the median, and by about 0.3 e at most, in perchlorates, where our DFT code's match a calculation with all the electrons."}, "notes": ["Sites are numbered by element in the order of the structure's list, and are given only where an element's atoms differ by 0.05 e or more.", "A Bader charge is not an oxidation state: in a salt it's usually smaller, and in an alloy it also counts how the atoms share the space.", "Our own script averages the atoms' charges, and gives any maximum of the density on a bond between two like atoms of a non-metal or metalloid to those atoms.", "Electrons between the atoms, as in an electride, count as an atom's unless the density has a maximum there.", "The values leave out spin–orbit coupling."], "structure": {"cell": {"a": 4.828, "c": 8.743}, "sites": [["Ba", "1a", 0, 0, 0], ["Ag", "4i", 0, 0.5, 0.328], ["Sb", "1b", 0, 0, 0.5], ["Sb", "2h", 0.5, 0.5, 0.1624]], "relaxed_in": "r²SCAN+rVV10", "starting_structure": "a calculated one from the Alexandria database"}, "values": {"mean_charges_e": {"Ba": 1.32, "Ag": -0.07, "Sb": -0.34}, "charges_of_unlike_sites_e": {"Sb1": -0.16, "Sb2": -0.43}, "mean_basin_volumes_Å3": {"Ba": 27.8, "Ag": 22.2, "Sb": 29.1}}, "ground_state": {"method": "r²SCAN+rVV10", "program": "our DFT code", "energy_above_hull_meV_per_atom": 51, "magnetic_order": "none"}, "run_times": {"this_property": ["Our DFT code, r²SCAN+rVV10 single point with Bader charges (8 atoms, 400 k-points): 24 s on 4 vCPUs (AMD EPYC)."]}}